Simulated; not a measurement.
{"formula": "CaAg5F8", "space_group": "I-4", "property": "band gap and magnetic moments under pressure", "method": {"name": "r²SCAN, from cells of slightly less and more volume with the shape and atoms relaxed, at 0 K", "program": "dft", "known_error": "In our tests of r²SCAN on nine mostly stiff crystals without moments, the gap's dE/d ln V was on average 1.0 eV from the measured one and its dE/dP 7 meV per GPa, though a soft crystal's error per GPa can be many times that, and those tests say nothing of a magnet's slopes."}, "notes": ["The remaining notes are on the crystal's structure and ground state.", "r²SCAN can choose the wrong magnetic order, or give one to a crystal that really has none."], "caution": "Some of these results are doubtful; see the notes after them.", "values": {"gap_slope_with_pressure_meV_per_GPa": 7.8, "gap_slope_with_log_volume_eV": -0.44, "least_direct_gap_slope_with_log_volume_eV": null, "log_moment_slope_with_log_volume": 0.06, "hydrostatic_bulk_modulus_GPa": 56.8}, "structure": {"cell": {"a": 6.947, "c": 7.835}, "sites": [["Ag", "2a", 0, 0, 0], ["Ag", "8g", 0.0818, 0.2582, 0.6423], ["Ca", "2c", 0, 0.5, 0.25], ["F", "8g", 0.0436, 0.3045, 0.9871], ["F", "8g", 0.0668, 0.1935, 0.3204]], "relaxed_in": "r²SCAN", "starting_structure": "a calculated one from the Alexandria database"}, "ground_state": {"method": "r²SCAN", "program": "dft", "energy_above_hull_meV_per_atom": 20, "band_gap_eV": 0.52, "magnetic_order": "ferromagnetic", "kind_of_order_is_decided_in_this_method": false}, "notes_on_the_results": {"notes": ["With 2% less and more volume (steps of 0.02 in ln V), and the shape and atoms relaxed, in the same magnetic order, the pressure changes by +1.26 and −1.01 GPa, which is a bulk modulus of 56.8 GPa. Each 1% of volume changes a by 0.24% and c by 0.53%.", "The r²SCAN gap changes by +6 meV when squeezed and by −12 meV when stretched, so dE/d ln V is −0.44 eV and dE/dP is 7.8 meV per GPa. The two sides differ, so that slope is rough.", "The least direct gap changes by −9 meV when squeezed and by −12 meV when stretched. Those make no single slope. The squeezed side alone gives a dE/d ln V of 0.45 eV and the stretched side −0.58, and neither counts as a result.", "The integral of the spin density's size, which is 0.08 μB per atom, changes by −0.14% when squeezed and by +0.11% when stretched, so d ln m/d ln V is 0.06. The net moment doesn't change.", "A slope of under 1 eV in the volume is within the method's error, so even its sign is unsure.", "The remaining notes are on the crystal's structure and ground state.", "The magnetic order is undecided, since the lowest states are too close to rank with confidence.", "Without a U, the gap in r²SCAN of a compound with moments on an open d shell can be several times too narrow."]}, "run_times": {"this_property": ["r²SCAN relaxation in a fixed cell, 7 runs (14 atoms, 192 k-points, spin-polarised): from 18 s (1 step) to 42 s (6 steps) on 16 vCPUs, summing to 3.3 min.", "r²SCAN single point with band energies, 3 runs (14 atoms, 192 k-points, bands at 36 k-points, spin-polarised): 16 to 17 s each on 16 vCPUs (AMD EPYC), summing to 50 s.", "Together these used 66 vCPU-minutes."]}}